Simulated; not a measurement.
{"formula": "Sc4Ga3Sn", "space_group": "Imm2", "property": "electric field gradients and quadrupole couplings", "method": {"name": "r²SCAN", "program": "dft", "known_error": "In our tests on 74 crystals, 83 quadrupole couplings of various elements lay typically 10% from the measured ones, and within 25% four times in five, though small ones can be far off."}, "notes": ["The gradients are for atoms at rest. Vzz is the tensor's principal value of largest size. A coupling is the size of eQVzz/h, for the isotope's tabulated quadrupole moment Q (Stone, IAEA, INDC(NDS)-0833, 2021). A site's number counts its element's sites in the structure's order.", "Spin–orbit coupling is left out, which can move the gradients at and beside Sn. In our tests it moved some heavy elements' by next to nothing, and Bi's in Bi₂Se₃ by over half."], "caution": "Some of these results are doubtful; see the notes after them.", "structure": {"cell": {"a": 4.021, "b": 4.037, "c": 20.592}, "sites": [["Sc", "2a", 0, 0, 0], ["Sc", "2a", 0, 0, 0.3907], ["Sc", "2b", 0, 0.5, 0.1451], ["Sc", "2b", 0, 0.5, 0.759], ["Ga", "2a", 0, 0, 0.5262], ["Ga", "2a", 0, 0, 0.8627], ["Ga", "2b", 0, 0.5, 0.2836], ["Sn", "2b", 0, 0.5, 0.6149]], "relaxed_in": "r²SCAN", "starting_structure": "a calculated one, made by putting other elements into a structure from the Materials Project or the Crystallography Open Database and relaxing it with the learned potential PET-OMat"}, "values": {"sites": {"Sc1": {"Vzz_1e21_V_per_m2": -0.39, "asymmetry": 0.9, "isotope": "45Sc", "quadrupole_coupling_size_MHz": 2.07, "highest_NQR_line_MHz": 0.404}, "Sc2": {"Vzz_1e21_V_per_m2": -0.51, "asymmetry": 0.46, "isotope": "45Sc", "quadrupole_coupling_size_MHz": 2.71, "highest_NQR_line_MHz": 0.567}, "Sc3": {"Vzz_1e21_V_per_m2": 0.43, "asymmetry": 0.64, "isotope": "45Sc", "quadrupole_coupling_size_MHz": 2.28, "highest_NQR_line_MHz": 0.467}, "Sc4": {"Vzz_1e21_V_per_m2": 0.25, "asymmetry": 0.78, "isotope": "45Sc", "quadrupole_coupling_size_MHz": 1.32, "highest_NQR_line_MHz": 0.265}, "Ga1": {"Vzz_1e21_V_per_m2": -3.91, "asymmetry": 0.32, "Vzz_axis": "along a", "isotope": "69Ga", "quadrupole_coupling_size_MHz": 16.2, "highest_NQR_line_MHz": 8.23}, "Ga2": {"Vzz_1e21_V_per_m2": 3.07, "asymmetry": 0.57, "Vzz_axis": "along a", "isotope": "69Ga", "quadrupole_coupling_size_MHz": 12.7, "highest_NQR_line_MHz": 6.69}, "Ga3": {"Vzz_1e21_V_per_m2": 2.37, "asymmetry": 0.79, "Vzz_axis": "along a", "isotope": "69Ga", "quadrupole_coupling_size_MHz": 9.79, "highest_NQR_line_MHz": 5.39}, "Sn": {"Vzz_1e21_V_per_m2": -8.54, "asymmetry": 0.04}}}, "ground_state": {"method": "r²SCAN", "program": "dft", "energy_above_hull_meV_per_atom": 28, "magnetic_order": "none"}, "notes_on_the_results": {"notes": ["By Löwdin's projections, Ga1's p orbital along the axis of Vzz holds 1.01 electrons, and the two across it 0.84 each on average; Ga2's p orbital along the axis of Vzz holds 0.80 electrons, and the two across it 0.96 each on average; Ga3's p orbital along the axis of Vzz holds 0.81 electrons, and the two across it 0.97 each on average. These counts move charge from anions to cations, so they compare only between sites with like neighbours, and to about 0.03 electron. In our tests an imbalance of under 0.2 electron followed the gradient poorly.", "At Sc1, Sc2, Sc3, Sc4 and Sn, a coarser mesh of k-points may change the gradient by up to a quarter, or by 0.04 × 10²¹ V/m² where it is small.", "Where the asymmetry is near 1, Vzz's sign and axis say little."]}, "run_times": {"this_property": ["r²SCAN single point with electric field gradients, 2 runs (8 atoms): 22 s (1,152 k-points) and 42 s (2,240 k-points) on 16 vCPUs (AMD EPYC).", "r²SCAN single point (8 atoms, 560 k-points): 54 s on 4 vCPUs (AMD EPYC).", "Together these used 21 vCPU-minutes."]}}